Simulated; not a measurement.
{"formula": "GdTaO4", "space_group": "C2/c", "property": "core-level shift in X-ray photoemission", "of": {"line": "O 1s", "reference": "IrO₂, in space group 136"}, "method": {"name": "r²SCAN without spin–orbit coupling, with a core electron taken out of one atom in a supercell of 72 atoms, and the valence electrons relaxed (ΔSCF). Our own script subtracts the reference crystal's result", "program": "VASP 6.6.1, with our DFT code and pydefect 0.10.1 for a charged supercell's images", "known_error": "Our only tests on magnets were ten lines of Fe, Co, Ni, NiO, Co₃Sn₂S₂, CuBi₂O₄ and VN (to which r²SCAN gives moments), of which divalent Cu's lay 1.5 eV below the measured one, and the others from 0.7 below to 0.4 above, while in ionic oxides without moments most lines were about 1 eV too high."}, "notes": ["The spins were started in the crystal's antiferromagnetic order. The reference, IrO₂, is calculated with no moments allowed, so any shift includes what the moments themselves do.", "The hole leaves the supercell charged. The screening part includes a correction of +0.44 eV for its periodic images, with the electrons' permittivity of 4.7 to 5.2 that our DFT code gives in PBEsol.", "Counted from the valence band's top, as the known error's measurements of such crystals are too, a shift tells as much of that top as of the atom's charge. Counted from the Fermi level, as most spectra are, the line would lie higher by up to that top's real distance from the conduction band. The top is r²SCAN's, whose error differs between kinds of state, so a small shift between two crystals with unlike tops may be the functional's.", "The f states of Gd are treated as ordinary bands, without spin–orbit coupling or a correction for their correlation. If they lie at the valence band's top, the energy, which is counted from there, is less sure than usual.", "The sites of O are numbered as the structure lists them, and a value without a site is the mean over its atoms.", "A positive shift is a higher binding energy than the reference's. The initial-state part is from the level's depth in the ground state, and the screening part is positive where the hole is screened less well than in the reference. Satellites, vibrations and surfaces are left out.", "The level's depth is from the crystal's own cell, and the screening part from two runs of the supercell with the same settings, with the hole and without. There the hole's atom is a species of its own, and the others may have softer PAW files.", "The reference was calculated at its measured structure.", "The remaining notes are on the crystal's structure and ground state.", "In a wide-gap oxide of Ti, V, Nb, Ta, Mo or W, the gap in r²SCAN is typically 0 to 15% below the measured edge of absorption, by our tests.", "r²SCAN can choose the wrong magnetic order, or give one to a crystal that really has none."], "structure": {"cell": {"a": 7.053, "b": 11.089, "c": 5.087, "beta": 130.35}, "sites": [["Gd", "4e", 0, 0.1317, 0.25], ["Ta", "4e", 0, 0.6006, 0.25], ["O", "8f", 0.1547, 0.2916, 0.6608], ["O", "8f", 0.2394, 0.4685, 0.2074]], "relaxed_in": "r²SCAN", "starting_structure": "a calculated one from the Materials Project"}, "values": {"binding_energy_from_the_valence_band_top_eV": 527.85, "binding_energy_shift_eV": -2.15, "initial_state_part_eV": -3.65, "screening_part_eV": 1.5, "binding_energy_from_the_valence_band_top_by_site_eV": {"O1": 527.75, "O2": 527.95}, "binding_energy_shift_by_site_eV": {"O1": -2.25, "O2": -2.05}, "initial_state_part_by_site_eV": {"O1": -3.75, "O2": -3.55}, "screening_part_by_site_eV": {"O1": 1.5, "O2": 1.5}, "counted_from": "the valence band's top", "reference_counted_from": "the Fermi level"}, "ground_state": {"method": "r²SCAN", "program": "our DFT code", "energy_above_hull_meV_per_atom": 0, "magnetic_order": "antiferromagnetic"}, "run_times": {"this_property": ["Our DFT code, PBEsol DFPT permittivity and Born charges with their ground state (12 atoms, 60 k-points, 72-point k-mesh for the field's response in a reduced basis, 192-point k-mesh for the sum of the electric susceptibility, spin-polarised): 86 s on 16 vCPUs (AMD EPYC).", "pydefect, image-charge correction: 2 s on 4 vCPUs (AMD EPYC).", "Its runs, timed or not, include those on its reference."]}}